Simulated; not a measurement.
{"formula": "Ba2MgIn2Bi4", "space_group": "C2/m", "property": "optical response and colour of a metal", "method": {"name": "r²SCAN+rVV10", "program": "dft", "known_error": "In our tests on 21 metals, its reflectance near 633 nm missed the measured one by 4 percentage points in the median, but by 19 to 28 in copper, TiN and AuAl₂, and in an earlier test by 38 in VN."}, "notes": ["The spectrum is that of independent particles, without local fields or spin–orbit coupling. The free electrons' damping isn't calculated, but taken as 0.1 eV. The transitions between bands are smeared by 0.1 eV, and their lifetimes, which would smooth peaks and dips, are left out.", "A reflectance is a flat surface's at normal incidence, and the colour is that of its mirror reflection in daylight. They and ε are means over polarisations. The film is free-standing and has that mean ε, and the sunlight is AM1.5G. The sphere is far smaller than the wavelength, and a value for a range is a mean over photon energy.", "The lowest plasmon is taken as the first energy at which ε₁ rises through zero with an ε₂ under 2, or under 5 if that zero is sharp. The strongest peak of energy loss can lie far higher. Over 8 eV ε₁ often grazes zero, so the plasmon can be many eV wide, and another zero could have counted. Its energy hasn't been tested against measurement."], "values": {"unscreened_plasma_energy_of_free_electrons_eV": 3.52, "least_unscreened_plasma_energy_over_polarisations_eV": 1.1, "polarisation_of_plasmon_and_onset": "in the direction in which the crystal conducts best", "lowest_plasmon_eV": 10.89, "interband_onset_eV": null, "reflectance_percent": {"450 nm": 47, "550 nm": 49, "633 nm": 47, "650 nm": 47}, "permittivity_at_633_nm": {"ε1": 9.9, "ε2": 20}, "interband_ε2": {"0.5 eV": 17, "0.75 eV": 13, "1 eV": 11, "1.25 eV": 11, "1.5 eV": 13, "2 eV": 20, "3 eV": 17, "5 eV": 6.1}, "colour_CIELAB": {"L*": 75, "a*": -1, "b*": 1, "C*": 2}, "sunlight_absorbed_by_an_opaque_piece_percent": 51, "daylight_through_a_10_nm_film_percent": 23, "width_of_hyperbolic_range_eV": 0.61, "absorption_of_a_small_sphere_in_water_um2_per_um3": {"400 to 700 nm": 12, "700 to 1350 nm": 6.6}, "mean_interband_ε2_from_800_to_2500_nm": 12}, "structure": {"cell": {"a": 17.129, "b": 5.218, "c": 7.186, "beta": 110.75}, "sites": [["Ba", "4i", 0.1325, 0, 0.6167], ["Mg", "2a", 0, 0, 0], ["In", "4i", 0.3356, 0, 0.0021], ["Bi", "4i", 0.2014, 0, 0.2081], ["Bi", "4i", 0.4886, 0, 0.7321]], "relaxed_in": "r²SCAN+rVV10", "starting_structure": "a calculated one from the Alexandria database"}, "ground_state": {"method": "r²SCAN+rVV10", "program": "dft", "energy_above_hull_meV_per_atom": 45, "magnetic_order": "none"}, "notes_on_the_results": {"notes": ["The free electrons' plasma energy is 3.52 eV (4.3 along c, 4.2 along b and 1.1 perpendicular to the bc plane). The plasmon is given for light polarised in the direction in which the crystal conducts best. That polarisation's ε₁ first rises through zero at 1.22 eV, but with an ε₂ of 10 that is too damped to count as a plasmon. The lowest zero that is sharp, or has little loss, is the plasmon at 10.89 eV.", "Up to 8 eV, the mean ε₂ of the transitions between bands has a local peak of 20 at 2.0 eV. For light polarised in the direction in which the crystal conducts best, the ε₂ of the transitions between bands is already over 1 at 0.3 eV, the lowest energy that is looked at, so no onset is given. A clear window, in which it stays under 1 just above the plasmon, is looked for only where the plasmon lies under 5 eV.", "At 633 nm, by axis, ε is 5.0 + 22i at 19° from c, 11 + 21i at 40° from a and 14 + 18i along b. Depending on the polarisation, the reflectance runs from 38 to 58%, a contrast of 20 points.", "The absorption of a small sphere of it in water has no strong, clear peak between 0.5 and 5 eV, but rises to 84 μm² per μm³ by 5 eV. The sphere's plasmon needs ε₁ near −3.5 and a small ε₂.", "From 0.3 eV, the lowest energy that is looked at, to 0.91 eV the crystal is hyperbolic: ε₁ is negative for one polarisation and positive for another, and in both larger in size than ε₂. The loss matters least at 0.64 eV, where ε is −41 + 20i along c and 32 + 15i perpendicular to the bc plane. Its upper end is set by the negative ε₁, and just beyond it ε is −11 + 11i along c."]}, "run_times": {"this_property": ["r²SCAN+rVV10 single point with independent-particle optics (9 atoms, 243 k-points, 151 bands, k·p interpolation between the k-points): 55 s on 16 vCPUs (AMD EPYC)."]}}